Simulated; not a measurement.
{"formula": "NiP2O6", "space_group": "C2/c", "property": "magnetic ground state among collinear orders", "method": {"name": "r²SCAN+U (U = 2.4 eV on Ni)", "program": "dft", "known_error": "On oxides and halides with a U in our tests, it told rightly whether a magnet has a net moment or is an antiferromagnet in 158 of 184, missed measured ordered moments by 0.3 μB on average, and gave an order to 10 of 11 that really have none. Its competing phases and elements may have used one too. Put on one zero, their energies agreed within 0.13 meV per atom in nine of ten, but about one magnetic run in fifty ended in another state."}, "notes": ["The moments are spins alone, and a site's is that within a sphere whose radius is about 0.4 of its atom's shortest bond.", "A label such as Ni1 counts that element's sites, in the structure's order.", "In our tests on oxides of divalent Mn or Ni, the gap in r²SCAN with a U was mostly too narrow, by up to 1.8 eV."], "caution": "Some of these results are doubtful; see the notes after them.", "structure": {"cell": {"a": 11.643, "b": 8.23, "c": 9.891, "beta": 118.56}, "sites": [["Ni", "4c", 0.25, 0.25, 0], ["Ni", "4e", 0, 0.5569, 0.25], ["P", "8f", 0.0104, 0.2392, 0.4773], ["P", "8f", 0.1974, 0.0081, 0.6977], ["O", "8f", 0.0334, 0.3826, 0.4057], ["O", "8f", 0.0485, 0.2576, 0.9164], ["O", "8f", 0.0753, 0.1089, 0.1522], ["O", "8f", 0.146, 0.1451, 0.5674], ["O", "8f", 0.2002, 0.4158, 0.823], ["O", "8f", 0.2346, 0.0755, 0.8505]], "relaxed_in": "r²SCAN+U (U = 2.4 eV on Ni)", "starting_structure": "a calculated one from the Materials Project"}, "values": {"magnetic_order": "antiferromagnetic", "kind_of_order_is_decided_in_this_method": true, "net_moment_μB_per_formula_unit": 0.0, "site_moments_μB": {"Ni1": [1.74, -1.74], "Ni2": [1.75, -1.75], "O2": [0.05, -0.05], "O5": [0.05, -0.05]}, "list_of_orders": [{"order": "the ground state's order (spins opposed in none of the Ni1–Ni2 pairs at 3.20 Å, all of the Ni2–Ni2 pairs at 5.03 Å and none of the Ni1–Ni1 pairs at 5.55 Å)", "energy_meV_per_magnetic_atom": -1.4}, {"order": "spins opposed in half of the Ni1–Ni2 pairs at 3.20 Å, none of the Ni2–Ni2 pairs at 5.03 Å and all of the Ni1–Ni1 pairs at 5.55 Å", "energy_meV_per_magnetic_atom": -0.1}, {"order": "spins opposed in half of the Ni1–Ni2 pairs at 3.20 Å, none of the Ni2–Ni2 pairs at 5.03 Å and none of the Ni1–Ni1 pairs at 5.55 Å", "energy_meV_per_magnetic_atom": -0.1}, {"order": "parallel spins", "energy_meV_per_magnetic_atom": 0}, {"order": "spins opposed in all of the Ni1–Ni2 pairs at 3.20 Å, all of the Ni2–Ni2 pairs at 5.03 Å and none of the Ni1–Ni1 pairs at 5.55 Å", "energy_meV_per_magnetic_atom": 1.2}]}, "ground_state": {"method": "r²SCAN+U", "program": "dft", "energy_above_hull_meV_per_atom": 0}, "notes_on_the_results": {"notes": ["By their coarse meshes of k-points, the list's energies can be several meV off.", "Spins are parallel out to 3.20 Å, and opposed in all of the Ni2–Ni2 pairs at 5.03 Å and in all of the Ni1–Ni2 pairs at 5.28 Å. The spins form alternating (1 0 −1) layers, 4.6 Å apart.", "This is the lowest state found from ten collinear starts. The list's distances and energies, per Ni, are from rougher runs with fewer k-points, on the structure relaxed from parallel spins. With the full k-points, and relaxed only where that promised a gain, this state lies 1.4 meV per Ni below parallel spins. Relaxing this order promised next to no gain, so its structure is the one to which the parallel start relaxed. The list leaves out further states, from −0.1 up."]}}